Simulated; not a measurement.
{"formula": "Sr2UN3", "space_group": "Fddd", "property": "Bader charges", "method": {"name": "r²SCAN, with Bader's analysis of the density", "program": "our DFT code", "known_error": "In our tests on over 100 crystals, our DFT code's and VASP's mean charges of an element differed by 0.01 e in the median, and by about 0.3 e at most, in perchlorates, where our DFT code's match a calculation with all the electrons."}, "notes": ["A Bader charge is not an oxidation state: in a salt it's usually smaller, and in an alloy it also counts how the atoms share the space.", "Our own script averages the atoms' charges, and gives any maximum of the density on a bond between two like atoms of a non-metal or metalloid to those atoms.", "The values leave out spin–orbit coupling.", "The remaining notes are on the crystal's structure and ground state.", "A partly filled 5f shell has several states in r²SCAN, and a calculation can end in one that is up to 0.1 eV per atom above the lowest, with another gap and another ranking of the magnetic orders. In our tests against measurement, r²SCAN bound U₂N₃ too strongly, by 0.12 to 0.15 eV per atom, though it had UN's formation energy right.", "The ground state's moments on uranium are the spins alone, without the orbital moments that spin–orbit coupling brings. The real moments on uranium, and their order, may be quite different, or they may vanish.", "r²SCAN puts the filled 5f levels of uranium too high and the empty ones too low, so the real gap may be much wider than r²SCAN's.", "With spin–orbit coupling a gap in r²SCAN is usually too narrow, so it needn't be nearer the real one than the gap without.", "r²SCAN can choose the wrong magnetic order, or give one to a crystal that really has none."], "structure": {"origin_choice": 2, "cell": {"a": 7.291, "b": 10.301, "c": 21.591}, "sites": [["Sr", "16g", 0.125, 0.125, 0.0428], ["Sr", "16g", 0.125, 0.125, 0.374], ["U", "16g", 0.125, 0.125, 0.5413], ["N", "16e", 0.4246, 0.125, 0.125], ["N", "32h", 0.1014, 0.3521, 0.7184]], "relaxed_in": "r²SCAN", "starting_structure": "a guess, made by putting other elements into another crystal's structure, and relaxing or resizing it with learned potentials"}, "values": {"mean_charges_e": {"Sr": 1.43, "U": 2.32, "N": -1.73}, "mean_basin_volumes_Å3": {"Sr": 17.5, "U": 17.0, "N": 16.5}}, "ground_state": {"method": "r²SCAN", "program": "our DFT code", "energy_above_hull_meV_per_atom": 0, "magnetic_order": "antiferromagnetic"}, "run_times": {"this_property": ["Our DFT code, r²SCAN single point with Bader charges (24 atoms, 96 k-points, spin-polarised): 90 s on 16 vCPUs (AMD EPYC)."]}}